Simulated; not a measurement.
{"material": "amorphous SiO₂/largely crystalline HfO₂ with an oxide layer of 50% Sr and 50% V", "family": "dipole layers between amorphous silica and largely crystalline hafnia", "design": {"dopant": "V", "codopant": "Sr", "share": 50}, "added_cations_1e14_per_cm2": {"Sr": 3.63, "V": 3.63}, "method": "Learned potentials made this structure. NEP89 quenched the two films, and PET-MAD relaxed them, and then, with every mass set to 25 u, melted the middle of the stack at 5000 K, held it at 3200 K for 4.5 ps, cooled it to 1400 K in 9 ps and then to 100 K, and relaxed it. r²SCAN at 500 eV (PAW, Γ point, dipole correction) then relaxed it for up to 12 steps, towards 0.12 eV/Å. Atoms tagged 0 stayed where the potentials put them, and those tagged 2 moved as one body. The undoped stacks' and crystalline oxides' values were calculated beforehand in the DFT code, with the same PAW files. A threshold shift is the vacuum step of a blank, which is the same stack with a layer of HfO₂, less this stack's.", "check_against_measurements": "This method missed its check: for six elements, differences between mean shifts were 0.32 V off, where 0.25 was allowed and predicting no change gives 0.44. That supports a large change's direction, and not its size. The other quantities are unchecked. Measured with Sr alone, in other stacks: the most negative of five caps of unknown dose (Kirsch et al., Applied Physics Letters, 2008), whose shifts were 0.25 to 0.6 V in size (Sivasubramani et al., VLSI Symposium 2007). No measured shift was compared for V.", "limits": "There is no silicon channel, gate metal or fixed charge, and the layer was put at the interface by hand. The potentials have no explicit long-range electrostatics. PET-MAD's energies favour large dipoles more than r²SCAN's do, so it probably exaggerates differences between layers. The slab's free faces can set its gap. The melt's height is fixed by an assumed volume for each oxide, which the added thickness mostly repeats.", "note": "This is one small glass. Its step scatters from glass to glass by 0.6 to 1.2 V, depending on the layer, so only the mean of many is a prediction. A state's shares are as the DFT code divides it among the atoms, and another division would give other shares.", "zero_of_the_shifts": "The blank only adds HfO₂ to HfO₂, which should shift nothing, yet its vacuum step lies 0.26 ± 0.05 V from that of the stack with no layer, for an unknown cause. So the zero of these shifts is unsure by about that much, and those from the blank were mostly more negative than the measured ones.", "threshold_shift_of_all_cells_V": {"mean": -0.648, "standard_error": 0.08, "cells": 126, "mean_from_the_stack_with_no_layer": -0.387}, "r2SCAN": {"vacuum_step_hafnia_less_silica_eV": -0.544, "slab_gap_eV": 2.367, "highest_filled_state_shares": {"Si": 0.0, "O": 0.92, "Hf": 0.06, "V": 0.02, "Sr": 0.0}, "lowest_empty_state_shares": {"Si": 0.01, "O": 0.27, "Hf": 0.01, "V": 0.7, "Sr": 0.0}, "threshold_shift_V": -0.852, "largest_force_left_eV_per_angstrom": 0.192, "dopants": {"Sr": {"effective_coordination_number": 4.54, "oxygen_bond_angstrom": 2.495, "share_of_its_oxygens_on_Si": 0.4, "share_of_its_oxygens_on_Hf": 0.55}, "V": {"effective_coordination_number": 3.91, "oxygen_bond_angstrom": 1.721, "share_of_its_oxygens_on_Si": 0.12, "share_of_its_oxygens_on_Hf": 0.62}}, "Si_O_Si_bridges": 44, "oxygens_on_one_Si": 8, "O_O_bonds": 0}, "structure_from_the_learned_potentials": {"cell_angstrom": [10.5, 10.5, 29.0], "elements": "Si O O Si O O O O O O O O O O Si O O O O Si O Si O Si O O O Si O O Si O Si Si O O O O O Si O O Si Si Si Si Si O O O O O O Si Si O O O Si Si Si Si O O O O O O Si Si O O O O Hf O O Hf Hf O O Hf O O O O O Hf Hf O O Hf Hf O O Hf O O O O O Hf O O O Hf Hf Hf O O Hf O O O Hf O O O O O O O O Hf O Hf Hf Hf Hf O O O O O O O O Hf Hf Hf Hf O O O V O O O O O Sr O O Sr O O V O V Sr O V O O O Sr", "tags": "1001111100110100100000001010110110011001000101000001100100111100111110012212212222211111122211212111212122211212122211221122112121112212122211111111111111111111111111", "positions_angstrom": [[5.836, 5.912, 9.558], [6.033, 1.217, 6.037], [3.886, 8.082, 8.353], [1.884, 4.185, 12.951], [2.68, 2.809, 12.912], [3.072, 5.295, 12.562], [10.342, 0.532, 9.134], [6.54, 4.527, 10.18], [4.447, 2.524, 7.763], [1.002, 2.716, 5.0], [1.195, 4.425, 14.414], [8.001, 2.639, 11.32], [8.086, 0.843, 7.722], [1.43, 7.832, 9.414], [3.244, 1.565, 8.293], [6.092, 9.52, 7.569], [8.46, 0.702, 12.928], [9.304, 9.105, 7.772], [6.905, 5.936, 5.765], [1.547, 9.244, 5.604], [5.449, 5.414, 8.016], [9.769, 4.477, 8.232], [0.288, 3.91, 7.132], [2.596, 6.413, 5.727], [9.101, 4.84, 18.358], [10.462, 9.365, 5.324], [8.055, 9.706, 9.914], [6.982, 0.121, 6.739], [4.601, 7.178, 13.426], [0.818, 4.517, 11.751], [2.14, 1.703, 5.615], [8.851, 5.204, 11.159], [3.831, 6.624, 12.071], [4.805, 9.402, 8.54], [7.857, 9.764, 5.671], [8.814, 3.481, 9.071], [2.812, 7.815, 11.655], [8.753, 5.523, 7.542], [1.642, 5.239, 5.129], [7.558, 1.022, 14.247], [5.622, 3.816, 5.864], [9.032, 7.354, 5.708], [8.516, 5.862, 5.978], [9.227, 1.954, 12.207], [4.952, 2.414, 6.213], [0.934, 0.745, 10.317], [9.152, 8.893, 6.136], [4.192, 6.049, 5.707], [2.104, 0.169, 5.063], [2.278, 7.878, 5.022], [9.487, 4.816, 5.117], [2.356, 1.488, 9.751], [1.211, 9.8, 11.059], [5.515, 5.344, 6.38], [2.284, 7.912, 8.104], [5.425, 9.47, 10.038], [2.138, 6.531, 7.282], [2.01, 1.713, 7.251], [8.94, 10.341, 8.718], [1.399, 8.185, 10.972], [10.433, 5.577, 10.942], [8.061, 3.986, 10.424], [3.814, 0.082, 8.131], [1.738, 9.137, 7.207], [0.157, 5.298, 9.349], [0.08, 1.608, 11.392], [4.674, 6.143, 10.724], [7.134, 10.193, 15.08], [6.851, 8.688, 10.428], [0.465, 4.179, 5.542], [3.65, 2.209, 5.265], [6.995, 8.365, 11.947], [7.348, 10.09, 23.934], [2.1, 3.079, 23.951], [7.099, 8.432, 19.63], [2.1, 10.083, 23.939], [4.543, 6.576, 24.0], [2.29, 8.39, 19.964], [5.972, 3.079, 22.46], [9.787, 3.083, 23.997], [7.347, 3.086, 23.927], [0.727, 10.084, 22.467], [9.789, 6.586, 23.991], [1.121, 4.828, 18.375], [10.448, 6.869, 16.644], [6.475, 1.424, 18.099], [1.032, 3.103, 20.291], [7.644, 4.924, 19.819], [10.227, 3.132, 18.644], [2.1, 6.586, 23.95], [4.543, 3.074, 23.995], [0.729, 3.085, 22.476], [2.429, 4.714, 19.892], [7.39, 9.275, 17.788], [10.112, 4.834, 22.182], [5.032, 2.979, 18.544], [2.136, 8.331, 21.987], [3.425, 9.943, 19.523], [6.366, 10.186, 20.357], [5.357, 4.464, 13.952], [7.384, 8.333, 21.982], [10.329, 6.482, 18.627], [10.11, 8.335, 22.176], [0.937, 6.511, 20.365], [2.139, 4.836, 21.994], [8.642, 8.334, 23.564], [3.392, 1.326, 23.572], [7.586, 1.407, 19.883], [3.549, 1.694, 18.016], [7.386, 4.841, 21.978], [2.504, 1.269, 19.809], [4.543, 10.076, 23.998], [0.766, 8.476, 18.632], [9.789, 10.084, 23.99], [8.639, 1.334, 23.561], [7.383, 1.334, 21.976], [5.164, 3.177, 16.314], [6.165, 6.488, 20.282], [10.111, 1.337, 22.177], [4.856, 1.327, 22.176], [7.617, 4.395, 15.382], [0.053, 3.175, 16.59], [4.861, 4.83, 22.185], [3.392, 8.326, 23.573], [6.243, 3.002, 20.266], [4.914, 6.262, 18.388], [8.639, 4.834, 23.564], [8.115, 0.341, 16.911], [5.973, 10.08, 22.465], [6.298, 4.765, 18.326], [4.236, 6.55, 16.323], [8.98, 1.506, 18.323], [2.136, 1.338, 21.988], [4.859, 8.328, 22.182], [9.614, 3.001, 13.334], [7.349, 6.585, 23.944], [3.712, 4.562, 18.227], [0.73, 6.584, 22.473], [5.978, 6.58, 22.47], [3.395, 4.827, 23.578], [9.638, 3.921, 15.032], [5.408, 8.127, 18.507], [3.925, 9.022, 15.394], [3.366, 6.645, 19.659], [6.192, 3.529, 15.002], [8.366, 1.842, 15.412], [8.749, 3.146, 20.151], [1.946, 7.261, 14.678], [0.92, 1.19, 18.53], [9.534, 5.954, 14.334], [4.804, 10.143, 17.451], [1.073, 10.124, 20.425], [0.245, 7.117, 11.462], [2.513, 3.566, 16.284], [6.305, 2.024, 13.861], [6.742, 7.254, 9.529], [3.652, 7.474, 14.987], [8.586, 6.928, 19.567], [0.118, 7.136, 14.978], [4.809, 3.053, 12.058], [9.923, 9.951, 17.151], [10.404, 10.174, 18.781], [9.008, 9.988, 19.776], [3.609, 3.003, 20.175], [9.855, 8.515, 14.587], [7.473, 7.812, 14.051]]}, "structure_after_r2SCAN": {"cell_angstrom": [10.5, 10.5, 29.0], "elements": "Si O O Si O O O O O O O O O O Si O O O O Si O Si O Si O O O Si O O Si O Si Si O O O O O Si O O Si Si Si Si Si O O O O O O Si Si O O O Si Si Si Si O O O O O O Si Si O O O O Hf O O Hf Hf O O Hf O O O O O Hf Hf O O Hf Hf O O Hf O O O O O Hf O O O Hf Hf Hf O O Hf O O O Hf O O O O O O O O Hf O Hf Hf Hf Hf O O O O O O O O Hf Hf Hf Hf O O O V O O O O O Sr O O Sr O O V O V Sr O V O O O Sr", "tags": "1001111100110100100000001010110110011001000101000001100100111100111110012212212222211111122211212111212122211212122211221122112121112212122211111111111111111111111111", "positions_angstrom": [[5.882, 5.96, 9.531], [6.033, 1.217, 6.037], [3.886, 8.082, 8.353], [2.211, 4.084, 12.687], [3.031, 2.802, 12.245], [3.353, 5.301, 12.653], [10.361, 0.517, 9.127], [6.614, 4.594, 10.181], [4.447, 2.524, 7.763], [1.002, 2.716, 5.0], [1.609, 3.977, 14.199], [7.998, 2.635, 11.289], [8.086, 0.843, 7.722], [1.47, 7.843, 9.436], [3.244, 1.565, 8.293], [6.092, 9.52, 7.569], [8.667, 0.742, 12.925], [9.304, 9.105, 7.772], [6.905, 5.936, 5.765], [1.547, 9.244, 5.604], [5.449, 5.414, 8.016], [9.769, 4.477, 8.232], [0.288, 3.91, 7.132], [2.596, 6.413, 5.727], [9.711, 5.092, 18.435], [10.462, 9.365, 5.324], [8.064, 9.745, 9.907], [6.982, 0.121, 6.739], [4.742, 7.329, 13.367], [1.068, 4.658, 11.658], [2.14, 1.703, 5.615], [8.962, 5.152, 11.195], [3.94, 6.681, 12.083], [4.805, 9.402, 8.54], [7.857, 9.764, 5.671], [8.834, 3.469, 9.066], [2.778, 7.762, 11.718], [8.753, 5.523, 7.542], [1.642, 5.239, 5.129], [7.985, 1.164, 14.35], [5.622, 3.816, 5.864], [9.032, 7.354, 5.708], [8.516, 5.862, 5.978], [9.309, 2.036, 12.148], [4.952, 2.414, 6.213], [0.974, 0.753, 10.292], [9.152, 8.893, 6.136], [4.192, 6.049, 5.707], [2.104, 0.169, 5.063], [2.278, 7.878, 5.022], [9.487, 4.816, 5.117], [2.356, 1.473, 9.708], [1.237, 9.818, 11.066], [5.515, 5.344, 6.38], [2.284, 7.912, 8.104], [5.44, 9.426, 10.033], [2.138, 6.531, 7.282], [2.01, 1.713, 7.251], [8.956, 10.352, 8.709], [1.405, 8.199, 10.992], [10.517, 5.602, 10.917], [8.118, 4.005, 10.422], [3.814, 0.082, 8.131], [1.738, 9.137, 7.207], [0.162, 5.319, 9.317], [0.141, 1.691, 11.316], [4.745, 6.255, 10.692], [7.537, 10.375, 15.221], [6.893, 8.686, 10.396], [0.465, 4.179, 5.542], [3.65, 2.209, 5.265], [7.094, 8.353, 11.908], [8.025, 10.344, 23.964], [2.777, 3.333, 23.981], [7.711, 8.663, 19.654], [2.777, 10.337, 23.969], [5.22, 6.83, 24.03], [2.981, 8.65, 20.003], [6.649, 3.333, 22.49], [10.464, 3.336, 24.027], [8.024, 3.34, 23.957], [1.404, 10.338, 22.497], [10.466, 6.84, 24.021], [1.725, 5.111, 18.362], [10.68, 7.332, 16.766], [6.964, 1.601, 18.119], [1.675, 3.362, 20.297], [8.26, 5.155, 19.86], [10.798, 3.366, 18.69], [2.777, 6.84, 23.98], [5.22, 3.328, 24.025], [1.406, 3.339, 22.506], [3.033, 4.993, 19.907], [8.082, 9.406, 17.824], [10.789, 5.087, 22.212], [5.598, 3.224, 18.555], [2.813, 8.585, 22.018], [4.065, 10.227, 19.538], [7.052, 10.432, 20.383], [5.875, 4.704, 13.896], [8.061, 8.587, 22.012], [10.914, 6.733, 18.69], [10.788, 8.589, 22.206], [1.588, 6.767, 20.389], [2.816, 5.09, 22.024], [9.319, 8.588, 23.594], [4.069, 1.58, 23.603], [8.162, 1.693, 19.905], [4.064, 1.976, 18.016], [8.063, 5.095, 22.008], [3.096, 1.544, 19.831], [5.22, 10.33, 24.028], [1.477, 8.691, 18.614], [10.466, 10.338, 24.02], [9.316, 1.588, 23.591], [8.06, 1.588, 22.006], [5.594, 3.483, 16.337], [6.791, 6.735, 20.291], [10.788, 1.591, 22.207], [5.533, 1.581, 22.206], [8.146, 4.438, 15.439], [0.604, 3.412, 16.636], [5.538, 5.084, 22.215], [4.069, 8.58, 23.603], [6.86, 3.256, 20.28], [5.561, 6.511, 18.446], [9.316, 5.087, 23.595], [8.691, 0.548, 17.004], [6.65, 10.334, 22.495], [6.91, 4.986, 18.358], [4.991, 6.754, 16.294], [9.417, 1.911, 18.265], [2.813, 1.592, 22.018], [5.536, 8.581, 22.212], [9.655, 3.178, 13.176], [8.026, 6.839, 23.974], [4.314, 4.856, 18.255], [1.407, 6.838, 22.503], [6.655, 6.834, 22.5], [4.072, 5.081, 23.608], [10.147, 3.852, 14.987], [5.992, 8.397, 18.525], [4.234, 9.154, 15.421], [4.023, 6.899, 19.721], [6.638, 3.791, 15.032], [9.064, 1.864, 15.364], [9.383, 3.389, 20.237], [2.438, 7.039, 15.085], [1.449, 1.425, 18.602], [10.219, 5.915, 14.551], [5.322, 10.377, 17.389], [1.735, 10.343, 20.451], [0.199, 7.165, 11.428], [2.996, 3.97, 16.334], [6.757, 2.214, 14.065], [6.822, 7.276, 9.464], [4.126, 7.574, 15.063], [9.216, 7.171, 19.668], [0.613, 7.247, 15.138], [5.284, 3.179, 12.09], [10.555, 10.264, 17.156], [11.108, 10.327, 18.778], [9.699, 10.273, 19.721], [4.237, 3.264, 20.188], [10.481, 8.551, 14.375], [8.065, 8.159, 13.926]]}, "run_times": ["melt and quench of 2 cells with the learned potential PET-MAD, 64 runs (166 atoms): 2,007 to 5,670 s each on 4 vCPUs (AMD EPYC, Intel Xeon).", "r²SCAN relaxation, 128 runs (166 atoms): 115 to 1,144 s each on 16 vCPUs (AMD EPYC, Intel Xeon).", "HSE06 single point, 4 runs (166 atoms): 723 to 1,045 s each on 16 vCPUs (AMD EPYC, Intel Xeon)."]}